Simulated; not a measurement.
{"formula": "NiTa2O6", "space_group": "P4_2/mnm", "property": "a calculation that gave no result", "of": "a U for most anions' p and metals' d shells, and the gap", "method": {"name": "ACBN0, starting from the crystal as relaxed in r²SCAN+U (U = 2.4 eV on Ni)", "program": "Octopus 16.4", "in_general": "ACBN0 gives most anions' p shells and most metals' filled or filling d shells a U, from their Hartree–Fock energy, self-consistently in PBEsol without spin–orbit coupling. Its orbitals aren't orthogonalised, which can change gaps by 1 eV. A magnet starts from its ground state's order, and its orbitals' states aren't searched. On 67 crystals, four magnetic, our tests missed measured gaps by 0.5 eV on average, and by up to 2.4. Our own scripts read the gaps from them."}, "notes": ["Its times may leave out other runs that it had begun."], "structure": {"cell": {"a": 4.73, "c": 9.114}, "sites": [["Ni", "2a", 0, 0, 0], ["Ta", "4e", 0, 0, 0.3314], ["O", "4f", 0.31, 0.31, 0], ["O", "8j", 0.2971, 0.2971, 0.3255]], "relaxed_in": "r²SCAN+U (U = 2.4 eV on Ni)", "starting_structure": "a measured one from the Crystallography Open Database"}, "notes_on_the_results": {"notes": ["The calculation was stopped at our limit on time or memory, which doesn't show that ACBN0 fails here."]}, "run_times": {"this_calculation": ["Octopus, PBEsol ACBN0 self-consistent DFT+U ground state, unfinished (36 atoms, 16 k-points, 28×54×56 real-space grid, spin-polarised): 5.8 h on 60 vCPUs (Intel Xeon)."]}}